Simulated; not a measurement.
{"formula": "CaSb2O6", "space_group": "P-31m", "property": "point defect", "of": {"defect": "O vacancy"}, "method": {"name": "r²SCAN supercell at one k-point, searched from several starting structures in PBEsol, corrected for its size, and set against HSE06's band edges", "program": "VASP 6.6.1, with our DFT code for the band edges and the permittivity, and pydefect 0.10.1 for the correction", "known_error": "Seven anion vacancies' levels were 0.6 eV from measured ones on average; formation energies were 0.5 eV off for Schottky and Frenkel pairs, nearly all in halides, and a like calculation of neutral oxygen vacancies was 0.8 eV off."}, "notes": ["Charges from +2 to −2 were calculated, in a supercell of 72 atoms whose images lie 10.1 Å apart. There, at one mean-value k-point, away from Γ, VASP relaxed eleven defect structures with PBEsol, and then, with r²SCAN, the best at each charge that the defect held. A relaxation stops, often at its first step in the second functional, once it is predicted to gain under 4 meV more in the first or 8 meV in the second, and that gain is counted. One that runs out of steps may have up to 50 meV left. The size correction (after Kumagai and Oba) uses a static permittivity of 7.1 to 9.8 by axis.", "The remaining notes are on the crystal's structure and ground state.", "The gap in r²SCAN is typically 20 to 30% too narrow, by our tests."], "values": {"host_band_gap_eV": 4.78, "stable_charges": [2, 1, 0, -1], "transition_levels": [{"charges": "+2/+1", "above_valence_band_eV": 2.33, "below_conduction_band_eV": 2.45}, {"charges": "+1/0", "above_valence_band_eV": 2.51, "below_conduction_band_eV": 2.27}, {"charges": "0/-1", "above_valence_band_eV": 4.48, "below_conduction_band_eV": 0.3}], "formation_energy_with_fermi_level_at_valence_band_top_eV": {"+2": -2.96, "+1": -0.63, "0": 1.88, "-1": 6.36, "-2": 11.3}, "formation_energy_with_fermi_level_in_mid_gap_eV": 1.76, "growth_for_these_energies": {"favours_the_defect": "most", "chemical_potentials_from_elements_at_0_K_eV": {"O": -2.14}, "in_equilibrium_with": ["solid Ca₂Sb₂O₇ from the Materials Project", "solid Sb₂O₃ from the Materials Project"]}, "opposite_growth": {"chemical_potentials_from_elements_at_0_K_eV": {"O": -1.1}, "in_equilibrium_with": ["O₂ gas at 1000 K and 1 bar"], "adds_to_formation_energy_eV": 1.04}, "unpaired_electrons": {"+2": 0, "+1": 1, "0": 0, "-1": 1}, "capture_of_a_carrier": {"charge_before": 2, "captures": "electron", "zero_phonon_line_eV": 2.45, "relaxation_energy_eV": 1.39, "mean_phonon_energy_meV": 41, "huang_rhys_factor": 33.5, "classical_barrier_to_nonradiative_capture_eV": 0.2, "emission_peak_if_radiative_eV": 1.06, "emission_width_at_300_K_eV": 0.69}}, "structure": {"cell": {"a": 5.257, "c": 5.032}, "sites": [["Ca", "1a", 0, 0, 0], ["Sb", "2d", "1/3", "2/3", 0.5], ["O", "6k", 0.3682, 0, 0.2832]], "relaxed_in": "r²SCAN", "starting_structure": "a measured one from the Crystallography Open Database"}, "ground_state": {"method": "r²SCAN", "program": "our DFT code", "energy_above_hull_meV_per_atom": 0, "magnetic_order": "none"}, "notes_on_the_results": {"notes": ["Aligned by the mean electrostatic potential, HSE06's valence-band top lies 0.86 eV below r²SCAN's, and its conduction-band bottom 0.32 eV above r²SCAN's, whose gap is 3.59 eV with the supercell's settings. These values leave out spin–orbit coupling, which hardly changes the ground state's gap. Unless it is said below, a deep level stays put while those edges move, so its depth changes by that edge's shift.", "At a charge of +2, its 2 nearest Sb (at first 1.99 Å away) move about 0.3 Å outwards, and its nearest Ca (at first 2.40 Å away) moves about 0.2 Å outwards. At a charge of +1, with one unpaired electron, its 2 nearest Sb (at first 1.99 Å away) move about 0.1 Å outwards, and its nearest Ca (at first 2.40 Å away) moves about 0.2 Å outwards. At a charge of 0, its 2 nearest Sb (at first 1.99 Å away) move about 0.05 Å inwards, and its nearest Ca (at first 2.40 Å away) moves about 0.2 Å outwards. At a charge of −1, with one unpaired electron and 70% of the atoms' spin on two Sb and three O, its 2 nearest Sb (at first 1.99 Å away) move about 0.1 Å inwards, and its nearest Ca (at first 2.40 Å away) moves about 0.15 Å outwards.", "At a charge of +2 the defect can capture an electron from the conduction-band bottom, which frees 2.45 eV. The atoms then move, by 3.8 amu^½ Å in mass-weighted distance, and give 1.39 eV to phonons, so the emission peaks at 1.06 eV. Of that relaxation, 0.37 eV is the correction for the cell's size, mostly for the ions' polarisation beyond it. The motion and its forces are only those within the cell. By the forces that set off that motion, the phonons' mean energy is 41 meV, and so the Huang–Rhys factor is 34. That makes the band 0.56 eV wide at half its height in the cold, and 0.69 eV at 300 K. The two states' parabolas cross 0.20 eV up, which is the classical barrier to capture without light. Any error in HSE06's gap passes into these energies. Stiff modes rule the phonons' mean energy, so the Huang–Rhys factor is a lower bound. In our tests in GaN, this method's emission peaks were 0.15 to 0.9 eV too low.", "O₂ is taken as no richer than at 1000 K and 1 bar, and all else is at 0 K. With the Fermi level less than 1.48 eV above the valence-band top its energy is below zero, so it would form until it had pushed the Fermi level back.", "At a charge of −2, where it isn't stable, the last carriers may be the band's own, which only so small a cell holds near the defect. The level (0/−1) lies inside r²SCAN's own conduction band, and would leave the gap if it moved with that edge to HSE06's. The charge +1 is stable by only 0.09 eV, which is within this method's error, so it may not be stable at all. HSE06 often makes so wide a gap too narrow, by a few tenths of an eV or, in the widest, by over 2 eV, so levels may lie further from one edge or both than is given, and one just inside the true gap may be missed. The edges' error also passes into the formation energies of charged states, and of those with a shallow or localised carrier."]}, "run_times": {"this_property": ["Our DFT code, r²SCAN single point (9 atoms, 96 k-points): 4 s on 4 vCPUs (AMD EPYC).", "Our DFT code, HSE06 single point with band energies (9 atoms, 4×4×4 k-mesh, bands at 2 k-points): 21 s on 16 vCPUs (AMD EPYC).", "Our DFT code, r²SCAN single point with band energies (9 atoms, 150 k-points, bands at 4 k-points): 7 s on 4 vCPUs (AMD EPYC).", "Our DFT code, r²SCAN DFPT Γ-point phonons, permittivity and Born charges with their ground state (9 atoms, 96 k-points, further k-points of its own for the field's response): 13 s on 16 vCPUs (AMD EPYC).", "pydefect, finite-size charge corrections, 15 runs: 2 to 3 s each on 4 vCPUs (AMD EPYC), summing to 43 s.", "Its runs, timed or not, include those on the perfect crystal, and any on an element, but not those behind its hull of competing phases."]}}